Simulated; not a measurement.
{"title": "Selective deposition: MoCl₅ [molybdenum pentachloride] on a layer of the inhibitor SiMe₃(NMe₂) [(dimethylamino)trimethylsilane] on methylated amorphous SiO₂ (a model of SiOCH), with 2.8 Si–CH₃ and 1.4 OH per nm²", "layer": {"each_molecule_binds_by": "SiMe₃(NMe₂) + H* → SiC₃H₉* + C₂H₇N", "molecules_in_the_full_cell": 1, "molecules_per_nm2": 0.7, "note": "The layer is taken as given here, whether or not it would form and last at a process's temperature."}, "notation": "A star marks what is bound to the surface, and an inhibitor's group is written as its formula in square brackets.", "series": [{"series": "Selective deposition: MoCl₅ [molybdenum pentachloride] on a layer of SiMe₃(NMe₂) [(dimethylamino)trimethylsilane] on each surface", "what_changes": "the surface"}, {"series": "Selective deposition: each precursor on a layer of SiMe₃(NMe₂) [(dimethylamino)trimethylsilane] on methylated amorphous SiO₂ (a model of SiOCH), with 2.8 Si–CH₃ and 1.4 OH per nm²", "what_changes": "the precursor"}, {"series": "Selective deposition: MoCl₅ [molybdenum pentachloride] on a layer of each inhibitor on methylated amorphous SiO₂ (a model of SiOCH), with 2.8 Si–CH₃ and 1.4 OH per nm²", "what_changes": "the inhibitor"}], "method": {"slab": "The slab was cut from a glass that the learned potential PET-MAD-S 1.6 quenched from the melt, and that r²SCAN+rVV10 relaxed to zero stress. Its lower part is held, and the cut bonds there are capped with H or OH. That potential chose which silanols to condense, and CH₃ then took the place of four of the six OH that were left. One OH lies in the open, and the other is sheltered, on a Si that also bears a CH₃. r²SCAN+rVV10 relaxed that, and found none of a learned potential's annealed forms lower. Learned potentials proposed the layer's packing. For this record DFT relaxed all but the 34 held atoms of the slab's 121 (Si₃₀C₇H₂₈O₅₆), in a periodic cell of 12.05 by 12.04 Å at 91° (1.45 nm²) that is 27.5 Å high.", "dft": "Plane-wave PAW DFT, with a cutoff of 540 eV (around which the plane waves fade out), the Γ point alone, Gaussian smearing of 0.01 eV and a dipole correction. Each gas is one molecule in a box, at the same cutoff. Structures were converged on r²SCAN+rVV10's own forces, to 0.05 eV/Å, or at worst 0.1, unless a doubt says otherwise, by our optimiser, in which a learned potential only chooses the next point. Each energy is then a single point with a search for lower electronic states, magnetic ones included. The values in HSE06-D3(BJ), optB88-vdW and rev-vdW-DF2 are such single points on r²SCAN+rVV10's structures, and not those methods' own minima or saddles.", "search": "The structures were proposed by the potential PET-MAD (PET-MAD-S 1.6, learned from r²SCAN without spin), with D3(BJ) added. For binding, the whole precursor was dropped on the layer from up to 32 starts, and the lowest were briefly annealed with the layer. A reaction's own start counts as bound too, unless the potential's way in to it has a hump that would hinder it. A lower start behind such a hump is noted, or listed as a reaction if it binds by over 1.8 eV. Each search's energies count from the lowest, in DFT, of a few forms of the layer alone, among them any lower one that it had itself made. These reactions were searched, unless a note says otherwise: the sort that is fastest on the clean face and up to two others, at the roomiest places that the layer leaves, and the likeliest of a few sorts of attack on the inhibitor. For each, the precursor was lowered into the layer from up to 32 starts, held with its bonds half made, and annealed. The lowest structures were climbed to saddles, or scanned along those bonds. Where the top was low, the precursor was also drawn back out by stages, to look for a higher point on its way in. DFT then converged the best path's top and its products, but didn't follow the path between them. A saddle has a negative curvature in DFT along the reacting bonds, and may have soft unstable motions besides. Where none was reached, the top is a structure that springs held, without the springs' energy, which can lie above or below the true saddle. Where the way in has a top too, the values are for the one whose free energy at 500 K is estimated to be higher, and each rate takes whichever is higher by its own method and temperature. A second learned potential also annealed some of the best structures, and its structure is used where DFT found that clearly lower. A lower pose or path, or another reaction altogether, may exist.", "states": "All of these are r²SCAN+rVV10's, unless a key names another method. An atom's number is its place in the cell, and a bonded neighbour is any atom within about 1.3 times the sum of the covalent radii, which at a saddle can be a mere contact. Energies count from the surface before the step, with any arriving gas far away. Atoms' moments are Hirshfeld's. A slab's gap and edges are those of the whole thin slab at its k-points, surface states and underside included, so they aren't the material's own. The dipole is the whole cell's, and is positive where its positive end is on top. The room above a site is the mean distance to the inhibitors' nearest heavy atom from points 1.5, 3 and 4.5 Å above it, each counted up to 6 Å. Positions are those of the precursor and the atoms that hold it, with the vacuum along +z.", "rates": "Rates are by transition-state theory, from each named method's energies on r²SCAN+rVV10's structures, with a value for each temperature. The spread is the range of the methods' logarithms. rev-vdW-DF2 and optB88-vdW are close kin, so their agreement shows little. Gases are ideal, with their translation, rigid rotation, symmetry number and spin. Vibrations from the clean face are r²SCAN+rVV10's harmonic ones for the same sort of state without the inhibitor, so they leave out any entropy that crowding takes. Estimated vibrations come from a rule of ours, which turns a gas's rigid motions into soft vibrations and is fitted to calculated ones, so their prefactors are only typical ones. On 919 calculated states, most of them outside that fit, it misses the free energy's thermal part by 12% on average (about 13-fold in a rate at 280 °C), and by far more with bulky ligands, so it's shifted to match a like calculated state where there is one. Every site is taken to cover 0.2 nm², to match the calculated one, to ignore its neighbours and to trap each molecule that strikes it while it's empty. Desorption follows from that by detailed balance. “At once” marks a constant over kT/h, about 10¹³ s⁻¹, where this theory fails and no spread is given. A reaction's rate is how fast an unreacted site is converted for good, if that were its only reaction. A product can fall back until its by-product leaves, or until a further step uses it up, which is assumed to take a second. Only the time that a site spends unreacted is counted, so a rate can exceed that step's. The rate includes the wait for a molecule, so it can't exceed the collisions, and methods that all reach that limit may still differ on the barrier. Tunnelling, other conformers and a weakly bound molecule's free gliding are left out, so the spread isn't the whole error. These are single steps on an ideal face, and not rates of growth."}, "known_errors": ["This method's transition states missed our check against measurements: r²SCAN+rVV10 put 18 of 19, mostly of small molecules on silicon and metals, lower against the gas than experiments do, and was off by 0.38 eV on average (76% of their mean size, or 3.7 decades in a rate at 250 °C), and rev-vdW-DF2 by 0.30 eV (59%). A second check judged r²SCAN+rVV10's mean errors by pass marks that we fixed beforehand. Its measurements are mostly of small molecules, and its desorptions mostly of weakly bound ones, near 200 K. The 55 free-energy barriers to desorption from metals were 22% off, mostly too high, which passes, but is no better than guessing one value for all (rev-vdW-DF2 was 30% off, mostly too low, and misses). Without Au and Ag r²SCAN+rVV10's error is 32%, which would miss. The 31 on bare oxides and graphite were 18% off, which passes (rev-vdW-DF2 was 29% off, and misses). The 20 prefactors of desorption were 1.5 decades off, mostly too high, which only just passes, but is no better than guessing one value for all. The 16 free-energy barriers to a first reaction on metals were 26% off, mostly too low, which misses (rev-vdW-DF2 was 26% off, mostly too low, and misses). The 14 free-energy barriers to a layer's decomposition on metals were 51% off, mostly too high, which misses, and is no better than guessing one value for all (rev-vdW-DF2 was 50% off, and misses). The worst was four times too high, in a perfect layer that left its fragments no free site, and 3 more layers gave no value. The 10 chances that a precursor reacts at a collision were 4.2 decades off, too high in 8, which misses, and is no better than guessing one value for all (rev-vdW-DF2 was 4.0 decades off, too high in 8, and misses). About half of those references are our estimates from the dose that saturates a face, whereas the calculation is for its best site. The 12 chances that H₂ or CH₄ reacts at a collision with a metal were 1.6 decades off, too high in 12, which passes (rev-vdW-DF2 was 1.0 decades off, too high in 10, and passes). The 43 full layers' densities were 27% off, which misses. On metals the outcome was right for 42 of 43 molecules that react on heating, and 18 of 27 that leave whole, which misses. Another 5 of its slowest cases hadn't ended. No rate was checked for a precursor of Mo, Ru or Hf, on a native oxide, or for any precursor on a layer.", "The layer is one packing in a small periodic cell, on an ideal slab, and a missing molecule repeats in every cell. A real layer has a range of gaps, and boundaries and dirt, and can spread aside to make room. A co-reactant can also change it, as by hydrolysing a silane's remaining ligands. So these numbers don't say whether a real film grows. No barrier in a layer has been checked against a measurement.", "Forty cases on layers were searched again, from another seed and with twice the effort. In r²SCAN+rVV10, 76 bound states moved by 0.06 eV on average (5% of the binding), and three were lower by 0.2 to 0.9 eV. 126 reactions' tops moved by 0.15 eV (13% of their mean distance from the gas's level): 12 were lower by 0.2 to 1.3 eV, and 14 higher by 0.2 to 1.0. So the fastest rate at 250 °C moved over a hundredfold on 17 of 75 faces. Both searches share their potentials and their rules for sites, and can miss the same path.", "Outside the rates, energies are electronic ones, extrapolated to no smearing, with no zero-point, thermal or entropy terms and no spin–orbit coupling. They hold for this slab and coverage, and the slab's size wasn't varied for this case.", "These are calculated steps on ideal slabs, and no forecast of whether or where a film grows, even where the methods agree. A rule that we built on such steps called 22 of 50 published cases of selective deposition rightly (44%), where always saying “no selectivity” gets 25.", "The SiOCH slab may not be in its lowest form. "], "doubts": ["This is one patch of 1.5 nm² of one glass, whose sites differ from each other and from other patches'. It has strained small rings, and hollows about 5 Å deep. Its methyls are all on top, where a real low-k film also has them inside, and often pores."], "on_the_full_layer": {"the_layer_alone": {"room_above_the_roomiest_site_Å": 6.0, "gap_eV": {"r²SCAN+rVV10": 5.81, "HSE06-D3(BJ)": 6.68}, "band_edges_from_the_vacuum_eV": {"r²SCAN+rVV10": {"highest_filled": -7.05, "lowest_empty": -1.24}, "HSE06-D3(BJ)": {"highest_filled": -7.72, "lowest_empty": -1.04}}, "dipole_e_Å": 0.0}, "binding": {"value": {"quantity": "adsorption energy of the whole precursor, which is negative where it binds", "eV": {"r²SCAN+rVV10": -0.55, "HSE06-D3(BJ)": -0.75, "optB88-vdW": -0.74, "rev-vdW-DF2": -0.48}, "agreement": "The slab's 4 methods with dispersion agree on the sign, and span 0.27 eV, or 49% of r²SCAN+rVV10's value."}, "held_by": "no bond or hydrogen bond, going by distances", "shortest_distances_Å": {"its Cl to the face's H": 2.75}, "height_of_its_Mo_above_the_undisturbed_layer's_highest_heavy_atom_Å": -0.6, "bader_charge_of_the_bound_molecule_e": 0.0}, "reactions": [{"sort": "exchange of its Cl with the face's O–H", "equation": "O–H* + MoCl₅ → O–MoCl₄* + HCl"}, {"sort": "an attack across the Si–O bond that anchors the inhibitor", "equation": "O–[C₃H₉Si]* + MoCl₅ → O–MoCl₄* + [C₃H₉Si]Cl", "outcome": "DFT converged a saddle, which in the learned potential leads from the whole precursor to the products. On the way in between the inhibitors, the potential found no hump that lay above both its own top of the reaction and a level 1.1 eV under the gas.", "values": [{"quantity": "energy of the saddle, from the layer and the gas apart", "eV": {"r²SCAN+rVV10": 1.35, "HSE06-D3(BJ)": 1.35, "optB88-vdW": 1.14, "rev-vdW-DF2": 1.38}, "agreement": "The slab's 4 methods with dispersion agree on the sign, and span 0.24 eV, or 18% of r²SCAN+rVV10's value."}, {"quantity": "barrier, from the bound precursor to the saddle", "eV": {"r²SCAN+rVV10": 1.9, "HSE06-D3(BJ)": 2.1, "optB88-vdW": 1.88, "rev-vdW-DF2": 1.86}, "agreement": "The slab's 4 methods with dispersion span 0.24 eV, or 13% of r²SCAN+rVV10's value."}, {"quantity": "reaction energy with all the products on the surface, from the layer and the gas apart", "eV": {"r²SCAN+rVV10": -0.6, "HSE06-D3(BJ)": -0.8, "optB88-vdW": -0.74, "rev-vdW-DF2": -0.49}, "agreement": "The slab's 4 methods with dispersion agree on the sign, and span 0.31 eV, or 52% of r²SCAN+rVV10's value."}, {"quantity": "reaction energy with its last product in the gas, from the layer and the gas apart", "eV": {"r²SCAN+rVV10": -0.1, "HSE06-D3(BJ)": -0.22, "optB88-vdW": -0.06, "rev-vdW-DF2": -0.06}, "agreement": "The slab's 4 methods with dispersion agree on the sign, and span 0.16 eV, or 160% of r²SCAN+rVV10's value."}], "states": [{"state": "the reaction's top", "energy_eV": 1.35, "lengths_Å": {"Si109–Cl123": 2.48, "Mo122–O106": 2.16, "Si109–O106": 2.37, "Mo122–Cl123": 2.38}, "height_of_its_Mo_above_the_undisturbed_layer's_highest_heavy_atom_Å": -0.5, "bonded_neighbours_Å": {"O106": "Si71 1.65, Mo122 2.16", "Si109": "C114 1.85, C110 1.85, C118 1.87, Cl123 2.48", "Mo122": "O106 2.16, Cl127 2.26, Cl125 2.28, Cl126 2.30, Cl124 2.31, Cl123 2.38", "Cl123": "Mo122 2.38, Si109 2.48"}, "bader_charges_e": {"O106": -1.49, "Si109": 2.85, "Mo122": 2.19, "Cl123": -0.56}, "moments_muB": {"cell": 1.0, "Mo122": 0.82}, "gap_eV": {"r²SCAN+rVV10": 0.59, "HSE06-D3(BJ)": 1.74}, "dipole_e_Å": -0.38}, {"state": "the products on the surface", "energy_eV": -0.6, "lengths_Å": {"Si109–Cl123": 2.14, "Mo122–O106": 1.83, "Si109–O106": 4.73, "Mo122–Cl123": 2.79}, "height_of_its_Mo_above_the_undisturbed_layer's_highest_heavy_atom_Å": -0.7, "bonded_neighbours_Å": {"O106": "Si71 1.63, Mo122 1.83", "Si109": "C118 1.85, C110 1.85, C114 1.86, Cl123 2.14", "Mo122": "O106 1.83, Cl126 2.25, Cl125 2.29, Cl127 2.31, Cl124 2.33, Cl123 2.79", "Cl123": "Si109 2.14, Mo122 2.79"}, "bader_charges_e": {"O106": -1.29, "Si109": 2.93, "Mo122": 2.25, "Cl123": -0.74}, "moments_muB": {"cell": 1.0, "Mo122": 0.78}, "gap_eV": {"r²SCAN+rVV10": 0.93, "HSE06-D3(BJ)": 2.13}, "dipole_e_Å": -0.47}, {"state": "the surface without what leaves", "energy_eV": -0.1, "lengths_Å": {"Mo122–O106": 1.8}, "height_of_its_Mo_above_the_undisturbed_layer's_highest_heavy_atom_Å": -1.0, "bonded_neighbours_Å": {"O106": "Si71 1.66, Mo122 1.80", "Mo122": "O106 1.80, Cl125 2.24, Cl126 2.25, Cl124 2.32, Cl127 2.33"}, "bader_charges_e": {"O106": -1.26, "Mo122": 2.23}, "moments_muB": {"cell": 1.0, "Mo122": 0.77}, "gap_eV": {"r²SCAN+rVV10": 0.85, "HSE06-D3(BJ)": 2.07}, "dipole_e_Å": -0.52}], "positions_Å": {"the reaction's top": "Si71 10.30 0.71 14.61; O106 11.07 0.80 16.06; Si109 13.17 1.74 16.65; C110 14.55 0.57 16.29; C114 12.92 2.75 15.12; C118 13.47 2.94 18.04; Mo122 10.24 0.02 17.89; Cl123 12.55 0.13 18.43; Cl124 10.00 2.26 18.41; Cl125 9.94 -0.73 20.02; Cl126 7.96 -0.12 17.62; Cl127 10.51 -2.01 16.91"}}], "rates": {"celsius": [250, 400, 550], "gas_pressure_Pa": 10, "log10_collisions_with_a_site_per_second": [4.1, 4.1, 4.0], "the_whole_molecule": {"vibrations": "estimated", "entropy_of_adsorption_J_per_mol_K_at_400_C_and_1_bar": -166, "desorption": {"log10_rate_constant_per_second": {"r²SCAN+rVV10": [12.6, "at once", "at once"], "rev-vdW-DF2": ["at once", "at once", "at once"], "optB88-vdW": [10.8, 12.1, 12.9], "HSE06-D3(BJ)": [10.7, 12.0, 12.8]}}, "log10_share_of_sites_taken_if_it_did_not_react": {"r²SCAN+rVV10": [-8.5, -9.4, -10.0], "rev-vdW-DF2": [-9.2, -10.0, -10.5], "optB88-vdW": [-6.7, -8.0, -8.9], "HSE06-D3(BJ)": [-6.5, -7.9, -8.8], "spread": [2.7, 2.1, 1.7]}}, "reactions": [{"equation": "O–H* + MoCl₅ → O–MoCl₄* + HCl"}, {"equation": "O–[C₃H₉Si]* + MoCl₅ → O–MoCl₄* + [C₃H₉Si]Cl, where the inhibitor's group is in square brackets", "vibrations": "estimated", "over_its_transition_state_from_the_bound_molecule": {"log10_prefactor_per_second_at_400_C": 11.8, "arrhenius_activation_energy_eV_at_400_C": {"r²SCAN+rVV10": 1.81, "rev-vdW-DF2": 1.77, "optB88-vdW": 1.79, "HSE06-D3(BJ)": 2.02}, "log10_rate_constant_per_second": {"r²SCAN+rVV10": [-5.7, -1.8, 0.7], "rev-vdW-DF2": [-5.3, -1.5, 0.9], "optB88-vdW": [-5.5, -1.6, 0.8], "HSE06-D3(BJ)": [-7.6, -3.3, -0.5], "spread": [2.3, 1.8, 1.4]}}, "log10_reverse_rate_constant_per_second": {"r²SCAN+rVV10": [-6.1, -1.8, 0.9], "rev-vdW-DF2": [-5.4, -1.3, 1.4], "optB88-vdW": [-5.5, -1.3, 1.3], "HSE06-D3(BJ)": [-8.0, -3.3, -0.3], "spread": [2.6, 2.0, 1.7]}, "desorption_of_its_by_product": {"log10_rate_constant_per_second": {"r²SCAN+rVV10": ["at once", "at once", "at once"], "rev-vdW-DF2": ["at once", "at once", "at once"], "optB88-vdW": [12.1, "at once", "at once"], "HSE06-D3(BJ)": ["at once", "at once", "at once"]}}, "log10_chance_that_a_colliding_molecule_reacts_before_it_leaves": {"r²SCAN+rVV10": [-18.3, -15.3, -13.3], "rev-vdW-DF2": [-18.6, -15.6, -13.6], "optB88-vdW": [-16.3, -13.8, -12.1], "HSE06-D3(BJ)": [-18.3, -15.3, -13.4], "spread": [2.3, 1.8, 1.5]}, "log10_rate_per_site_per_second_if_it_were_the_only_reaction": {"r²SCAN+rVV10": [-14.1, -11.2, -9.3], "rev-vdW-DF2": [-14.5, -11.5, -9.5], "optB88-vdW": [-12.2, -9.7, -8.0], "HSE06-D3(BJ)": [-14.2, -11.2, -9.3], "spread": [2.3, 1.8, 1.5]}}]}}, "run_times": ["annealing of the layer with the learned potential PET-MAD and D3(BJ) (121 atoms): 353 s on 16 vCPUs (AMD EPYC).", "search for the precursor's poses on the layer with the learned potential PET-MAD and D3(BJ) (127 atoms): 884 s on 16 vCPUs (AMD EPYC).", "search for the precursor's reaction in the layer with the learned potential PET-MAD and D3(BJ), 2 runs (127 atoms): 2,630 to 3,153 s each on 16 vCPUs (AMD EPYC).", "r²SCAN+rVV10 relaxation of a molecule in the DFT code, with the learned potential PET-MAD choosing the steps, 3 runs (2 to 14 atoms): 15 to 104 s each on 8 vCPUs (AMD EPYC).", "r²SCAN+rVV10 single point of a molecule in the DFT code, with a search for lower electronic states, 3 runs (2 to 14 atoms): 16 to 59 s each on 8 vCPUs (AMD EPYC).", "r²SCAN+rVV10 relaxation, with the learned potential PET-MAD choosing the steps, 11 runs (113 to 127 atoms): 27 to 450 s each on 16 vCPUs (AMD EPYC).", "anneals by molecular dynamics, and relaxations with a learned potential, and not DFT, 3 runs (127 atoms): 120 to 122 s each on one shared H100.", "r²SCAN+rVV10 single point, with a search for lower electronic states, 8 runs (113 to 127 atoms): 81 to 223 s each on 16 vCPUs (AMD EPYC, Intel Xeon).", "r²SCAN+rVV10 search for a saddle in the DFT code, with the learned potential PET-MAD choosing the steps, 2 runs (127 atoms): 230 to 340 s each on 16 vCPUs (AMD EPYC).", "rev-vdW-DF2 single point, with a search for lower electronic states (121 atoms): 69 s on 16 vCPUs (Intel Xeon).", "optB88-vdW single point, with a search for lower electronic states (121 atoms): 55 s on 16 vCPUs (AMD EPYC).", "HSE06-D3(BJ) single point, with a search for lower electronic states (121 atoms): 25 s on one H200.", "rev-vdW-DF2 single point of a molecule in the DFT code, with a search for lower electronic states, 3 runs (2 to 14 atoms): 15 to 35 s each on 8 vCPUs (AMD EPYC).", "optB88-vdW single point of a molecule in the DFT code, with a search for lower electronic states, 3 runs (2 to 14 atoms): 11 to 36 s each on 8 vCPUs (AMD EPYC).", "HSE06-D3(BJ) single point of a molecule in the DFT code, with a search for lower electronic states (6 atoms): 16 s on one H200.", "HSE06-D3(BJ) single point of a molecule in the DFT code, with a search for lower electronic states, 2 runs (2 to 14 atoms): 14 to 32 s each on 8 vCPUs (AMD EPYC).", "rev-vdW-DF2 single points on 7 structures in the DFT code, with a search for lower electronic states (127 atoms): 579 s on 16 vCPUs (AMD EPYC).", "optB88-vdW single points on 7 structures in the DFT code, with a search for lower electronic states (127 atoms): 757 s on 16 vCPUs (AMD EPYC).", "HSE06-D3(BJ) single points on 7 structures in the DFT code, with a search for lower electronic states (127 atoms): 141 s on one H200."]}